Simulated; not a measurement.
{"formula": "Ga4SnTe7", "space_group": "Pmn2_1", "property": "spin–orbit splittings at the band edges", "method": {"name": "r²SCAN with spin–orbit coupling", "program": "dft", "known_error": "In our tests on 11 semiconductors with no atom heavier than tellurium, r²SCAN's split-off energies were typically 5% under the measured ones (in Carrier and Wei, arXiv:cond-mat/0403409), while its gaps are usually too narrow, and its spin splittings have had only one test against measurement (Sakano et al., arXiv:1205.3005)."}, "notes": ["The bands, and so the gap, were made self-consistent with spin–orbit coupling, with no atom moved.", "Coordinates of k are in the reciprocal axes of the conventional cell.", "The remaining notes are on the crystal's structure and ground state.", "Without spin–orbit coupling, a narrow gap in r²SCAN+rVV10 of a compound of Sb, Te, Hg or Tl can be too wide as well as too narrow."], "caution": "The crystal's structure or ground state is in some doubt; see the notes after the results.", "structure": {"cell": {"a": 16.445, "b": 7.137, "c": 6.787}, "sites": [["Ga", "4b", 0.1252, 0.1621, 0], ["Ga", "4b", 0.2477, 0.6776, 0.0055], ["Sn", "2a", 0, 0.4601, 0.5437], ["Te", "2a", 0, 0.3727, 0.1033], ["Te", "4b", 0.1164, 0.8264, 0.135], ["Te", "4b", 0.1167, 0.1521, 0.6086], ["Te", "4b", 0.2364, 0.6772, 0.6134]], "relaxed_in": "r²SCAN+rVV10", "starting_structure": "a calculated one from the Alexandria database"}, "values": {"r²SCAN_gap_without_the_coupling_eV": 1.16, "r²SCAN_gap_with_the_coupling_eV": 1.06, "valence_top_at": "near k = (0.42, 0, 0)", "conduction_bottom_at": "near k = (0.08, 0.5, 0)", "valence_spin_splitting_meV": 20, "valence_spin_splitting_coefficient_α_eV_Å": 0.33, "conduction_spin_splitting_meV": 12, "conduction_spin_splitting_coefficient_α_eV_Å": 0.28}, "ground_state": {"method": "r²SCAN+rVV10", "program": "dft", "energy_above_hull_meV_per_atom": 33, "magnetic_order": "none"}, "notes_on_the_results": {"notes": ["Without the coupling, neither edge is a threefold level that lies clear of the other bands, so no split-off energy is given.", "Spins at the valence edge: the band's two branches lie 20 meV apart. The edge lies 0.032 Å⁻¹ from the zone-boundary point k = (0.5, 0, 0), where time reversal makes them meet, and 6.1 meV higher than the band there. Near that point they part by 2αk, with a linear coefficient α of 0.33 eV Å along [1 0 0], 0.15 along [0 0 1], and next to nothing at right angles to both. The spins keep mostly to one axis, along [0 1 0]. Their component along it makes up 100% of their squared length, with each direction of k weighted by its splitting squared. But the spin–orbit field that splits the branches keeps less to one axis than the spins do, since they follow it more fully along some axes than along others. The field's share, which is the largest α² over the sum of α² along α's three principal axes, is 83%, and counts as the overall share. Rashba's pattern makes up 50% of the spins' squared length, with the same weights.", "Spins at the conduction edge: the band's two branches lie 12 meV apart. The edge lies 0.032 Å⁻¹ from the zone-boundary point k = (0, 0.5, 0), where time reversal makes them meet, and 1.1 meV lower than the band there. Near that point they part by 2αk, with a linear coefficient α of 0.28 eV Å along [0 1 0], 0.20 along [1 0 0], and next to nothing at right angles to both. The edge's offset is partly in a direction with less splitting, and parts the levels only as 0.022 Å⁻¹ would at the largest α. The spins circle round the point at right angles to k, in Rashba's pattern. Their component along any one axis makes up at most 67% of their squared length, with each direction of k weighted by its splitting squared. Rashba's pattern makes up 97% of the spins' squared length, with the same weights.", "The remaining notes are on the crystal's structure and ground state.", "Another structure of this formula, one built by analogy with a form of Ga₄SnSe₇, in space group Pc, lies 19 meV per atom below the crystal."]}, "run_times": {"this_property": ["r²SCAN single point (24 atoms, 18 k-points): 39 s on 4 vCPUs (Intel Xeon).", "r²SCAN single point (24 atoms, 60 k-points): 14 s on 16 vCPUs (AMD EPYC).", "r²SCAN single point with band energies, 2 runs (24 atoms, 18 k-points): 47 s (bands at 31 k-points) and 62 s (bands at 38 k-points) on 16 vCPUs (Intel Xeon).", "r²SCAN single point with band energies (24 atoms, 18 k-points, bands at 7 k-points): 35 s on 4 vCPUs (AMD EPYC).", "r²SCAN+SOC single point with band energies (24 atoms, 18 k-points, with a search for the band edges over many further k-points): 4.1 min on 16 vCPUs (AMD EPYC).", "Together these used 1.7 vCPU-hours."]}}